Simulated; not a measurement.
{"formula": "ZnSe", "space_group": "F-43m", "property": "a dopant's or impurity's charge states, levels and formation energy", "of": {"defect": "Cu on Zn's site"}, "series": ["Guests on Zn's site in ZnSe (F-43m)", "Cu on Zn's site in different crystals"], "results": {"r²SCAN": {"method": {"name": "r²SCAN supercell at one k-point, searched from several starting structures in PBEsol, corrected for its size, and set against HSE06's band edges, with the energies of the states that are stable or nearly so from a larger supercell of 128 atoms", "program": "VASP 6.6.1 for the supercells and the alignment of the band edges, and our DFT code for the host's permittivities, gap in HSE06 and competing phases, with our own scripts for the search, the relaxations and the size correction", "known_error": "As it's run here, against 45 measured levels of 3d metals on a site (19 in Si or Ge), this method was 0.21 eV off on average, or 17% of the gap (101% at worst), and mostly too high, where guessing mid-gap is 24% off. Any that it didn't find in the gap (8) count as at its edge. That missed our pass mark, since it often mistook the change from one guest to another. As it's run here, 30 levels of 3d metals were 0.19 eV from measured ones on average, or 22% of their mean depth, and mostly too high. Any that it didn't find in the gap (1) count as at its edge. The tests of the method as it's run here weren't blind: the calculation, and our rules for which values count, were refined after results on those cases had been seen, though nothing was fitted to them. With earlier builds and no larger supercell, a blind test passed our mark on 28 levels of Ti to Cu, nearly all in tetrahedral semiconductors, whose depths were 0.18 eV from measured ones on average (21% of the mean depth), though both in gaps of over 3.5 eV were 0.8 eV too high. Localised holes have come out as much as 0.8 eV too deep, which for Zn in Ga₂O₃ was 108% of the measured depth. Formation energies were checked only for 8 interstitial 3d metals in Si, and were 0.43 eV (16%) from measured ones on average, and mostly too low.", "formation_energies": "They are VASP's, all raised by 0.04 eV, which is our DFT code's difference from it on single points at a charge of −1, each with its own elements. That is because VASP's PAW files here are lighter."}, "values": {"host_band_gap_in_HSE06_eV": 2.42, "stable_charges": [0, -1], "further_charges_may_be_stable": true, "transition_levels": [{"charges": "0/-1", "rests_on": "the carrier's orbital in the distorted cell without it, which avoids self-interaction", "above_valence_band_eV": 1.12, "below_conduction_band_eV": 1.3, "kind": "hole localised at the defect"}], "formation_energy_with_fermi_level_at_valence_band_top_eV": {"0": 0.29, "-1": 1.41}, "formation_energy_with_fermi_level_in_mid_gap_eV": 0.2, "growth_for_these_energies": {"favours_the_defect": "most", "chemical_potentials_from_elements_at_0_K_eV": {"Cu": -0.41, "Zn": -1.7}, "in_equilibrium_with": ["solid CuSe from our own calculations"]}, "unpaired_electrons": {"0": 1, "-1": 0}, "capture_of_a_carrier": {"charge_before": 0, "captures": "electron", "zero_phonon_line_eV": 1.3, "relaxation_energy_eV": 0.21, "mean_phonon_energy_meV": 22, "huang_rhys_factor": 9.8, "classical_barrier_to_nonradiative_capture_eV": 1.4, "emission_peak_if_radiative_eV": 1.09, "emission_width_at_300_K_eV": 0.25}}, "bader_charges": {"method": "Bader's partition of r²SCAN's density in our DFT code, on VASP's structures and spins, in units of e. They are usually much smaller than formal charges.", "by_the_cell's_charge": {"−1": {"guest": 0.4, "atom_that_it_replaces": 0.84, "nearest_neighbours": [{"element": "Se", "count": 4, "mean_charge": -0.82, "in_the_perfect_crystal": -0.84}]}}}, "second_code": {"method": "Our DFT code repeated the stable states in r²SCAN as single points on VASP's structures and spins, with its own PAW files and its own energies of the elements. It then searched each for a lower electronic state, with the spin free and the atoms held. The structures, the band edges, any change in a larger supercell and any hydrogen-like estimate are taken from the first calculation, so those aren't checked. For a localised carrier only the closed shell at its structure was repeated, since its energy is taken from that.", "levels_above_valence_band": {"(0/−1)": {"VASP_eV": 1.12, "dft_eV": 1.13, "difference_as_percent_of_the_gap": 0.2}}, "formation_energy_from_the_elements_in_mid_gap": {"VASP_eV": 1.46, "dft_eV": 1.5, "difference_as_percent": 2.5}, "search_by_charge": {"−1": "It found no state more than 0.05 eV lower."}}}, "HSE06": {"method": {"name": "HSE06 supercell at one k-point, with the atoms relaxed from where r²SCAN left them after a search in PBEsol, and corrected for its size, with r²SCAN's changes of energy in a larger supercell of 128 atoms", "program": "Our DFT code, after the semilocal runs in VASP 6.6.1, with our own scripts for the search, the relaxations and the size correction", "known_error": "As it's run here, against 45 measured levels of 3d metals on a site (19 in Si or Ge), this method was 0.18 eV off on average, or 16% of the gap (101% at worst), where guessing mid-gap is 24% off. Any that it didn't find in the gap (7) count as at its edge. That missed our pass mark, since it often mistook the change from one guest to another. As it's run here, 30 levels of 3d metals were 0.18 eV from measured ones on average, or 21% of their mean depth. Any that it didn't find in the gap (5) count as at its edge. The tests of the method as it's run here weren't blind: the calculation, and our rules for which values count, were refined after results on those cases had been seen, though nothing was fitted to them. It usually binds a localised hole less deeply than the study in r²SCAN does."}, "values": {"host_band_gap_eV": 2.42, "stable_charges": [0, -1], "further_charges_may_be_stable": true, "transition_levels": [{"charges": "0/-1", "above_valence_band_eV": 0.68, "below_conduction_band_eV": 1.74}], "capture_of_a_carrier": {"charge_before": 0, "captures": "electron", "zero_phonon_line_eV": 1.74, "relaxation_energy_eV": 0.2, "mean_phonon_energy_meV": 24, "huang_rhys_factor": 8.3, "classical_barrier_to_nonradiative_capture_eV": 2.94, "emission_peak_if_radiative_eV": 1.54, "emission_width_at_300_K_eV": 0.25}}}, "DD-RSH-CAM": {"method": {"name": "DD-RSH-CAM supercell at one k-point, with the atoms relaxed from where r²SCAN left them after a search in PBEsol, and corrected for its size, with r²SCAN's changes of energy in a larger supercell of 128 atoms", "program": "Our DFT code, after the semilocal runs in VASP 6.6.1, with our own scripts for the search, the relaxations and the size correction", "known_error": "As it's run here, against 42 measured levels of 3d metals on a site (19 in Si or Ge), this method was 0.23 eV off on average, or 19% of the gap (89% at worst), where guessing mid-gap is 24% off. Any that it didn't find in the gap (7) count as at its edge. That missed our pass mark, since it often mistook the change from one guest to another. It gave no value for 3 more. As it's run here, 27 levels of 3d metals were 0.44 eV from measured ones on average, or 51% of their mean depth. We count that as a miss. Any that it didn't find in the gap (7) count as at its edge. It gave no value for 3 more, which may be the harder ones. The tests of the method as it's run here weren't blind: the calculation, and our rules for which values count, were refined after results on those cases had been seen, though nothing was fitted to them. Localised holes have come out over 1 eV too deep, which for Li in MgO is over 150% of the measured depth."}, "values": {"host_band_gap_eV": 3.08, "stable_charges": [0, -1], "further_charges_may_be_stable": true, "transition_levels": [{"charges": "0/-1", "above_valence_band_eV": 1.63, "below_conduction_band_eV": 1.45}], "capture_of_a_carrier": {"charge_before": 0, "captures": "electron", "zero_phonon_line_eV": 1.45, "relaxation_energy_eV": 0.23, "mean_phonon_energy_meV": 24, "huang_rhys_factor": 9.3, "classical_barrier_to_nonradiative_capture_eV": 1.67, "emission_peak_if_radiative_eV": 1.23, "emission_width_at_300_K_eV": 0.26}}}}, "agreement": "The functionals r²SCAN, HSE06 and DD-RSH-CAM agree that this defect can turn negative (an acceptor level), and that it is stable at a charge of 0 and −1. A level counts here however deep it is, and needn't dope the crystal. Further charges may be stable in each. The one level that can be compared is (0/−1): r²SCAN, HSE06 and DD-RSH-CAM put it 46%, 28% and 53% of the way up their gaps, and differ by 25% of the gap. These results aren't independent: the hybrids start from r²SCAN's structures and spins, or from each other's, and try no other charge, and r²SCAN takes HSE06's band edges.", "formation_energy_from_the_elements_in_mid_gap": {"about": "The guest comes from its element at 0 K, and any atom that it replaces returns to its own, so no compound limits their chemical potentials. The Fermi level is in the middle of HSE06's gap, and each method has its own lowest charge there. The elements have r²SCAN's structures and magnetic orders in each method, but for weak moments and moves worth under 0.05 eV, and any change that r²SCAN found in a larger supercell is added in each. Unless it's noted otherwise, the r²SCAN and rev-vdW-DF2 values are VASP's, shifted by our DFT code's difference from it on single points in r²SCAN. The HSE06 value comes from the same code and supercells as its levels, with no dispersion forces. The rev-vdW-DF2 value comes from single points in VASP on r²SCAN's structures and spins, at each charge within 0.5 eV of the lowest in r²SCAN. HSE06's and rev-vdW-DF2's formation energies haven't been checked against measurements.", "r²SCAN": {"program": "VASP, shifted towards our DFT code", "charge": -1, "energy_eV": 1.5}, "HSE06": {"program": "our DFT code", "charge": -1, "energy_eV": 1.35, "by_charge_with_fermi_level_at_valence_band_top_eV": {"0": 1.88, "−1": 2.56}}, "rev-vdW-DF2": {"program": "VASP, shifted towards our DFT code", "charge": -1, "energy_eV": 1.33}, "agreement": {"on_the_sign": "they agree", "spread_eV": 0.17, "spread_as_percent_of_the_mean_size": 12}}, "explaining_quantities": {"about": "These are for the first supercell, and the charges that came out stable, except those whose energy is only an estimate. Each functional relaxes from the last one's structure, and stops once it's predicted to gain under 8 meV more (16 in r²SCAN, after its first step), so distances may be a few hundredths of an Å off its own minimum, or still the last one's. One k-point can split bonds that should be equal, by as much as 6% for a soft centre in a narrow gap, and so a splitting of that size doesn't show a real distortion. A guest's move off its site may be false too. Orbitals are Kohn–Sham ones at the supercell's one k-point, which misses the band edges, and count from that functional's own valence-band top with no correction for the cell's charge, so they aren't transition levels. The nearest atoms needn't all be bonded.", "host_band_edges_on_r²SCAN's_structure_with_the_mean_potentials_aligned": {"r²SCAN": {"valence_band_top_eV": 0.0, "conduction_band_bottom_eV": 1.86}, "HSE06": {"valence_band_top_eV": -0.34, "conduction_band_bottom_eV": 2.08}}, "host_static_permittivity_in_r²SCAN_principal_values": [9.5, 9.5, 9.5], "r²SCAN": {"moments_and_shares": "within VASP's atomic spheres", "nearest_atoms_of_the_replaced_atom_Å": {"Se": [2.45, 2.45, 2.46, 2.46]}, "by_charge": {"0": {"nearest_atoms_Å": {"Se": [2.43, 2.43, 2.44, 2.45]}, "guest_off_its_site_Å": 0.01, "largest_move_of_a_host_atom_Å": 0.06, "percent_of_the_trapped_carrier_on_the_guest": 65}, "-1": {"no_atom_moved_in_this_functional": true, "nearest_atoms_Å": {"Se": [2.38, 2.39, 2.41, 2.41]}, "guest_off_its_site_Å": 0.01, "largest_move_of_a_host_atom_Å": 0.06, "the_cell's_moment_μB": 0, "highest_filled_orbital": {"eV": 0.66, "percent_on_the_guest": 60}, "lowest_empty_orbital": {"eV": 2.98, "percent_on_the_guest": 1}}}}, "HSE06": {"moments_and_shares": "Hirshfeld's and Voronoi's, in our DFT code", "nearest_atoms_of_the_replaced_atom_Å": {"Se": [2.45, 2.45, 2.46, 2.46]}, "by_charge": {"0": {"nearest_atoms_Å": {"Se": [2.41, 2.41, 2.42, 2.43]}, "guest_off_its_site_Å": 0.01, "largest_move_of_a_host_atom_Å": 0.07, "the_cell's_moment_μB": 1, "moment_on_the_guest_μB": 0.42, "highest_filled_orbital": {"eV": -0.09, "percent_on_the_guest": 2}, "lowest_empty_orbital": {"eV": 0.81, "percent_on_the_guest": 41}}, "-1": {"nearest_atoms_Å": {"Se": [2.41, 2.42, 2.43, 2.43]}, "guest_off_its_site_Å": 0.0, "largest_move_of_a_host_atom_Å": 0.05, "the_cell's_moment_μB": 0, "highest_filled_orbital": {"eV": 0.37, "percent_on_the_guest": 31}, "lowest_empty_orbital": {"eV": 3.6, "percent_on_the_guest": 1}}}}, "DD-RSH-CAM": {"moments_and_shares": "Hirshfeld's and Voronoi's, in our DFT code", "nearest_atoms_of_the_replaced_atom_Å": {"Se": [2.45, 2.45, 2.46, 2.46]}, "by_charge": {"0": {"nearest_atoms_Å": {"Se": [2.42, 2.43, 2.47, 2.47]}, "guest_off_its_site_Å": 0.03, "largest_move_of_a_host_atom_Å": 0.03, "the_cell's_moment_μB": 1, "moment_on_the_guest_μB": 0.89, "highest_filled_orbital": {"eV": -0.11, "percent_on_the_guest": 1}, "lowest_empty_orbital": {"eV": 3.47, "percent_on_the_guest": 76}}, "-1": {"nearest_atoms_Å": {"Se": [2.43, 2.43, 2.44, 2.45]}, "guest_off_its_site_Å": 0.0, "largest_move_of_a_host_atom_Å": 0.05, "the_cell's_moment_μB": 0, "highest_filled_orbital": {"eV": 0.22, "percent_on_the_guest": 15}, "lowest_empty_orbital": {"eV": 4.26, "percent_on_the_guest": 1}}}}}, "structure": {"host": {"relaxed_in": "r²SCAN", "relaxed_by": "our DFT code", "cell": {"a": 5.667}, "sites": [["Zn", "4a", 0, 0, 0], ["Se", "4c", 0.25, 0.25, 0.25]], "starting_structure": "a measured one from the Crystallography Open Database"}, "defect_in_r²SCAN": {"supercell_vectors_Å": [[-8.5, 0.0, 8.5], [0.0, 8.5, 8.5], [-8.5, 8.5, 0.0]], "the_16_nearest_atoms_from_the_guest_by_charge_Å": {"0": [["Se", 1.37, -1.45, -1.39], ["Se", -1.38, -1.45, 1.38], ["Se", 1.41, 1.41, 1.42], ["Se", -1.42, 1.4, -1.42], ["Zn", -2.81, 0.0, 2.8], ["Zn", 2.8, 0.0, -2.81], ["Zn", 2.82, 0.01, 2.82], ["Zn", 2.82, 2.84, 0.01], ["Zn", 0.0, 2.84, 2.82], ["Zn", -2.83, 2.83, -0.02], ["Zn", 2.83, -2.84, 0.01], ["Zn", -0.02, 2.84, -2.83], ["Zn", -2.83, 0.02, -2.83], ["Zn", 0.01, -2.84, 2.83], ["Zn", -2.84, -2.84, -0.02], ["Zn", -0.02, -2.84, -2.84]], "-1": [["Se", -1.38, 1.37, -1.38], ["Se", 1.38, 1.37, 1.38], ["Se", 1.39, -1.39, -1.39], ["Se", -1.39, -1.39, 1.39], ["Zn", 2.8, 2.8, 0.03], ["Zn", -0.04, 2.8, -2.81], ["Zn", 2.8, 0.03, 2.81], ["Zn", 0.03, 2.8, 2.81], ["Zn", -2.81, 2.8, -0.04], ["Zn", -2.81, 0.04, -2.8], ["Zn", 2.81, -2.81, -0.04], ["Zn", -2.81, -0.04, 2.81], ["Zn", 2.81, -0.04, -2.81], ["Zn", 0.03, -2.81, -2.81], ["Zn", -0.04, -2.81, 2.81], ["Zn", -2.81, -2.81, 0.04]]}}}, "notes": {"on all the methods": ["Charges from +1 to −3 were calculated, in a supercell of 54 atoms whose images lie 12.0 Å apart. There, at one mean-value k-point, away from Γ, VASP relaxed 36 defect structures with PBEsol, and then, with r²SCAN, the best at each charge that the defect held. A relaxation stops, often at its first step in the second functional, once it is predicted to gain under 4 meV more in the first or 8 meV in the second (16 after its first step), and that gain is counted. One that runs out of steps may have up to 50 meV left. The size correction (after Kumagai and Oba) uses a static permittivity of 9.5. Of the structures in PBEsol, 20 began from random distortions, at charges of +1, 0 and −1. Where PBEsol left other forms near the best there, the lowest few were relaxed in r²SCAN too. That stage found no clearly lower state that is counted.", "Only the nearest neighbours are listed, so longer bonds may be left out.", "Every value leaves out spin–orbit coupling, which in r²SCAN narrows the host's gap by 0.12 eV (7%).", "The host was relaxed with its symmetry kept. On a coarser k-mesh that both codes took, VASP's gap with the supercell's PAW files differs from our DFT code's in HSE06 by −0.020 eV (−0.8%), and in DD-RSH-CAM by −0.033 eV (−1.1%).", "DD-RSH-CAM's share of exact exchange comes from the electronic permittivity in r²SCAN, and wasn't made self-consistent. Fitted to the screening in the random-phase approximation on r²SCAN's bands, its inverse range is 1.23 Å⁻¹.", "The search can still miss a lower structure. In 91 settled defects of a random sample, twelve further random starting structures at each charge that they held lowered the least energy at some Fermi level by over 0.1 eV in 11, in r²SCAN's first supercell. The median of those falls was 0.4 eV (17% of the gap), and the largest 1.9 eV. Counting unstable charges too, 27 of 424 states fell by over 0.1 eV. This record's values include no such further random structures.", "To scale any error here, 0.1 eV is 4.1% of this crystal's gap in HSE06. The tests and other runs of ours that the methods' notes cite mostly used earlier builds of the programs."], "on r²SCAN": ["Aligned by the mean electrostatic potential, HSE06's valence-band top lies 0.34 eV below r²SCAN's, and its conduction-band bottom 0.22 eV above r²SCAN's, whose gap is 1.86 eV with the supercell's settings. Unless it is said below, a deep level stays put while those edges move, so its depth changes by that edge's shift.", "With r²SCAN, VASP also relaxed the states that are stable or nearly so in a larger supercell, of 128 atoms whose images lie 16.0 Å apart, and corrected them likewise. That changed their energies by +0.07 eV at 0, +0.06 eV at 0 with the hole trapped and −0.01 eV at −1. The results include those changes, while the structures and the relaxation that follows a capture are the first cell's. Any other charge takes the change of the nearest one that was repeated without a trapped carrier. Counting from the valence-band top, the first cell alone gave (0/−1) at 1.19 eV.", "At the level (0/−1) the hole is localised on a single Cu (one with 4 Se neighbours). Its energy is taken from the orbital that it empties, in the distorted cell with that orbital filled, since r²SCAN would spread it out, and moves with the valence-band top from r²SCAN to HSE06. It isn't known whether the defect can turn positive, since no starting structure put a second hole into the first one's distortion.", "At a charge of −1, it has 4 Se at 2.40 Å, where Zn had 4 Se at 2.45 Å. At a charge of 0 the defect has the localised hole. 65% of its orbital is on one Cu, with 18% in all on two Se nearby. The Cu's 4 bonds to Se, of 2.40 Å, lengthen by between 0.02 and 0.06 Å.", "At a charge of 0 the defect can capture an electron from the conduction-band bottom, which frees 1.30 eV. The atoms then move, by 1.9 amu^½ Å in mass-weighted distance, and give 0.21 eV to phonons, so the emission peaks at 1.09 eV. Of that relaxation, 0.09 eV is the correction for the cell's size, mostly for the ions' polarisation beyond it. The motion and its forces are only those within the cell. By the forces that set off that motion, the phonons' mean energy is 22 meV, and so the Huang–Rhys factor is 9.8. That makes the band 0.16 eV wide at half its height in the cold, and 0.25 eV at 300 K. The two states' parabolas cross 1.4 eV up, which is the classical barrier to capture without light. Any error in HSE06's gap passes into these energies. Stiff modes rule the phonons' mean energy, so the Huang–Rhys factor is a lower bound. This isn't the light of a transition within Cu's own d or f shells, which wasn't calculated. In our tests of an earlier version of this method in GaN, emission peaks were 0.15 to 0.9 eV too low, or 4 to 26% of its gap.", "Where Cu has a partly filled d or f shell, its levels are less sure, since r²SCAN misplaces such a shell.", "With the Fermi level less than 1.01 eV below the conduction-band bottom its energy is below zero, so it would form until it had pushed the Fermi level back.", "HSE06 often makes so wide a gap too narrow, by a few tenths of an eV or, in the widest, by over 2 eV, so levels may lie further from one edge or both than is given, and one just inside the true gap may be missed. The edges' error also passes into the formation energies of charged states, and of those with a shallow or localised carrier.", "The chemical potentials rest on energies at 0 K in r²SCAN, by our DFT code, of the elements, the host and any competing phases, each relaxed within its symmetry and searched for lower magnetic states in small cells. Those phases were picked from lists of known and predicted crystals by earlier calculations and learned potentials' estimates, so one may have been missed. Unmeasured cells that seem to be only the host with a little of the guest weren't counted.", "The formation energy depends only on the difference between the two chemical potentials, and other pairs may give the same."], "on HSE06": ["Our DFT code then relaxed the perfect cell and four of the defect's structures in HSE06, on the same lattice. The perfect cell's atoms hardly moved. The valence-band top is the perfect cell's highest level, moved by HSE06's step from its k-point to the true top, and the gap of 2.4 eV is HSE06's by our DFT code.", "At each structure's end our DFT code searched for a lower electronic state, with the net spin free. The atoms were held in that search, so it can miss a state that is lower only once they have moved. For the states that count it found none more than 0.03 eV lower.", "With r²SCAN, VASP also relaxed the states that are stable or nearly so in a larger supercell, of 128 atoms whose images lie 16.0 Å apart, and corrected them likewise. That changed their energies by +0.06 eV at 0 and −0.01 eV at −1. HSE06 wasn't run in that cell, and its energies at those charges are given the same changes. Any other charge takes the change of the nearest one that was repeated without a trapped carrier. Where its own hole is spread and not trapped, that state takes the change of the one without it.", "As the Fermi level rises through the gap, the defect's charge goes from 0 to −1. (0/−1) lies 0.68 eV above the valence-band top and 1.74 eV below the conduction-band bottom. No positive state was found to be stable in the gap (but no starting structure put a second hole into the first one's distortion).", "Counting from the valence-band top, the study from r²SCAN's energies, in the same gap, has (0/−1) at 1.12 eV. That study's energy at a charge of 0 isn't plain r²SCAN's, whose self-interaction tends to spread a carrier. The trapped hole's energy is taken from its orbital, as calculated in the same structure without that carrier.", "At a charge of −1, it has 4 Se at 2.42 Å, where Zn had 4 Se at 2.45 Å. At a charge of 0, with one unpaired electron and 43% of the atoms' spin on one Cu, it has 4 Se at 2.42 Å, where Zn had 4 Se at 2.45 Å.", "The defect's own relaxation in HSE06 gained 0.01 eV at 0 and 0.01 eV at −1. With self-interaction taken out, the study in r²SCAN traps a hole 1.12 eV from the valence-band top, at a charge of 0. Methods can differ by half an eV or more on such a carrier, even on one structure.", "At a charge of 0 the defect can capture an electron from the conduction-band bottom, which frees 1.74 eV. The atoms then move, by 1.6 amu^½ Å in mass-weighted distance, and give 0.20 eV to phonons, so the emission peaks at 1.54 eV. Of that relaxation, 0.09 eV is the correction for the cell's size, mostly for the ions' polarisation beyond it. The motion and its forces are only those within the cell. By the forces that set off that motion, the phonons' mean energy is 24 meV, and so the Huang–Rhys factor is 8.3. That makes the band 0.16 eV wide at half its height in the cold, and 0.25 eV at 300 K. The two states' parabolas cross 2.9 eV up, which is the classical barrier to capture without light. Any error in HSE06's gap passes into these energies. Stiff modes rule the phonons' mean energy, so the Huang–Rhys factor is a lower bound. This isn't the light of a transition within Cu's own d or f shells, which wasn't calculated. This hybrid's light, as it's calculated here, wasn't checked against measurement.", "Where Cu has a partly filled d or f shell, its levels are less sure, since its starting structures and spins come from semilocal functionals, and a hybrid too can misplace such a shell.", "These further numbers aren't settled. A state at a charge of +1 isn't counted, since a carrier is held only weakly or loosely, and a distortion that wasn't calculated might trap it. If it is counted, then by HSE06's own states, at +1, 0 and −1, the uncounted state at a charge of +1 misses being stable by 0.13 eV. The energy of so spread a hole depends on the cell. At its one k-point, the perfect crystal's highest filled level lies 0.11 eV below the valence-band top, and the hole gains up to 0.11 eV by exchange with itself.", "HSE06 often makes so wide a gap too narrow, by a few tenths of an eV or, in the widest, by over 2 eV, so levels may lie further from one edge or both than is given, and one just inside the true gap may be missed."], "on DD-RSH-CAM": ["Our DFT code then relaxed the perfect cell and four of the defect's structures in DD-RSH-CAM, on the same lattice. The perfect cell's atoms hardly moved. The valence-band top is the perfect cell's highest level, moved by DD-RSH-CAM's step from its k-point to the true top, and the gap of 3.1 eV is DD-RSH-CAM's by our DFT code. DD-RSH-CAM's share of exact exchange falls from 100% at short range to 16% at long range, which is the inverse of the crystal's electronic permittivity, and is half way between at 0.4 Å.", "At each structure's end our DFT code searched for a lower electronic state, with the net spin free. The atoms were held in that search, so it can miss a state that is lower only once they have moved. For the states that count it found none more than 0.03 eV lower.", "With r²SCAN, VASP also relaxed the states that are stable or nearly so in a larger supercell, of 128 atoms whose images lie 16.0 Å apart, and corrected them likewise. That changed their energies by +0.06 eV at 0 and −0.01 eV at −1. DD-RSH-CAM wasn't run in that cell, and its energies at those charges are given the same changes. Any other charge takes the change of the nearest one that was repeated without a trapped carrier. Where its own hole is spread and not trapped, that state takes the change of the one without it.", "As the Fermi level rises through the gap, the defect's charge goes from 0 to −1. (0/−1) lies 1.63 eV above the valence-band top and 1.45 eV below the conduction-band bottom. No positive state was found to be stable in the gap (but no starting structure put a second hole into the first one's distortion).", "Counting from the valence-band top, the study from r²SCAN's energies, in HSE06's gap of 2.4 eV, has (0/−1) at 1.12 eV. That puts (0/−1) 1.30 eV below HSE06's conduction-band bottom. That study's energy at a charge of 0 isn't plain r²SCAN's, whose self-interaction tends to spread a carrier. The trapped hole's energy is taken from its orbital, as calculated in the same structure without that carrier.", "At a charge of −1, it has 4 Se at 2.44 Å, where Zn had 4 Se at 2.45 Å. At a charge of 0, with one unpaired electron and 89% of the atoms' spin on one Cu, it has 4 Se at 2.42 to 2.47 Å, where Zn had 4 Se at 2.45 Å.", "In DD-RSH-CAM some of the charge is in a band at a charge of +1, so that state is left out.", "The defect's own relaxation in DD-RSH-CAM gained 0.01 eV at 0 and 0.02 eV at −1. With self-interaction taken out, the study in r²SCAN traps a hole 1.12 eV from the valence-band top, at a charge of 0. Methods can differ by half an eV or more on such a carrier, even on one structure.", "At a charge of 0 the defect can capture an electron from the conduction-band bottom, which frees 1.45 eV. The atoms then move, by 1.6 amu^½ Å in mass-weighted distance, and give 0.23 eV to phonons, so the emission peaks at 1.23 eV. Of that relaxation, 0.10 eV is the correction for the cell's size, mostly for the ions' polarisation beyond it. The motion and its forces are only those within the cell. By the forces that set off that motion, the phonons' mean energy is 24 meV, and so the Huang–Rhys factor is 9.3. That makes the band 0.17 eV wide at half its height in the cold, and 0.26 eV at 300 K. The two states' parabolas cross 1.7 eV up, which is the classical barrier to capture without light. Any error in DD-RSH-CAM's gap passes into these energies. Stiff modes rule the phonons' mean energy, so the Huang–Rhys factor is a lower bound. This isn't the light of a transition within Cu's own d or f shells, which wasn't calculated. This hybrid's light, as it's calculated here, wasn't checked against measurement.", "Where Cu has a partly filled d or f shell, its levels are less sure, since its starting structures and spins come from semilocal functionals, and a hybrid too can misplace such a shell.", "These further numbers aren't settled. A state at a charge of +1 isn't counted, since some of the charge is in a band. If it is counted, then by DD-RSH-CAM's own states, at +1, 0 and −1, (+1/0) lies 0.05 eV above the valence-band top. The energy of so spread a hole depends on the cell. At its one k-point, the perfect crystal's highest filled level lies 0.11 eV below the valence-band top, and the hole gains up to 0.26 eV by exchange with itself."]}, "run_times": ["HSE06 single point, with a search for lower states, in our DFT code, 2 runs (54 atoms): 9 to 14 s each on one H200.", "HSE06 relaxation, with a search for lower states, in our DFT code, 5 runs (54 atoms): 13 to 25 s each on one H200.", "HSE06 band edges of the host in our DFT code (2 atoms): 6 s on 16 vCPUs (AMD EPYC).", "DD-RSH-CAM single point, with a search for lower states, in our DFT code (54 atoms): 23 s on one H100.", "DD-RSH-CAM relaxation, with a search for lower states, in our DFT code (54 atoms): 20 s on one H100.", "DD-RSH-CAM band edges of the host in our DFT code (2 atoms): 9 s on 16 vCPUs (AMD EPYC).", "DD-RSH-CAM relaxation, with a search for lower states, in our DFT code, 4 runs (54 atoms): 22 to 80 s each on one H200.", "DD-RSH-CAM single point, with a search for lower states, in our DFT code (54 atoms): 11 s on one H200.", "HSE06 single point of a reference in our DFT code, 2 runs (1 to 2 atoms): 14 to 20 s each on 8 vCPUs (AMD EPYC).", "r²SCAN single point, with a search for lower states, in our DFT code, 3 runs (54 atoms): 35 to 62 s each on 8 vCPUs (AMD EPYC, Intel Xeon).", "r²SCAN single point of a reference in our DFT code, 2 runs (1 to 2 atoms): 4 s each on 8 vCPUs (AMD EPYC)."]}